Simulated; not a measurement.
{"formula": "ZnInAlSe4", "space_group": "I-4", "property": "band gap under pressure", "method": {"name": "r²SCAN+rVV10, from cells of slightly less and more volume with the shape and atoms relaxed, at 0 K", "program": "dft", "known_error": "In our tests of r²SCAN on nine mostly stiff crystals without moments, the gap's dE/d ln V was on average 1.0 eV from the measured one and its dE/dP 7 meV per GPa, though a soft crystal's error per GPa can be many times that."}, "notes": ["The remaining notes are on the crystal's structure and ground state.", "The gap in r²SCAN+rVV10 is typically 20 to 30% too narrow, by our tests."], "structure": {"cell": {"a": 5.557, "c": 11.404}, "sites": [["Zn", "2a", 0, 0, 0], ["In", "2c", 0, 0.5, 0.25], ["Al", "2b", 0, 0, 0.5], ["Se", "8g", 0.2195, 0.2703, 0.6249]], "relaxed_in": "r²SCAN+rVV10", "starting_structure": "a calculated one from the Open Quantum Materials Database"}, "values": {"gap_slope_with_pressure_meV_per_GPa": 30.7, "gap_slope_with_log_volume_eV": -1.33, "least_direct_gap_slope_with_log_volume_eV": -1.33, "hydrostatic_bulk_modulus_GPa": 43.4}, "ground_state": {"method": "r²SCAN+rVV10", "program": "dft", "energy_above_hull_meV_per_atom": 2, "band_gap_eV": 2.08, "magnetic_order": "none"}, "notes_on_the_results": {"notes": ["With 2% less and more volume (steps of 0.02 in ln V), and the shape and atoms relaxed, the pressure changes by +0.91 and −0.83 GPa, which is a bulk modulus of 43.4 GPa. Each 1% of volume changes a by 0.31% and c by 0.39%.", "The r²SCAN+rVV10 gap changes by +24 meV when squeezed and by −29 meV when stretched, so dE/d ln V is −1.33 eV and dE/dP is 30.7 meV per GPa.", "The gap stays direct, so the least direct gap has nearly the same slope."]}, "run_times": {"this_property": ["r²SCAN+rVV10 relaxation in a fixed cell, 7 runs (7 atoms, 245 k-points): from 8 s (1 step) to 16 s (4 steps) on 16 vCPUs (AMD EPYC), summing to 78 s.", "r²SCAN+rVV10 single point with band energies, 3 runs (7 atoms, 4×4×4 k-mesh, bands at 24 k-points): 13 s each on 4 vCPUs (AMD EPYC), summing to 39 s.", "Together these used 23 vCPU-minutes."]}}